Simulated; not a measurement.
{"formula": "C12H10Eu2O16", "space_group": "P-1", "property": "orbital make-up of the electronic states", "method": {"name": "r²SCAN+rVV10, with Löwdin's projections of the states", "program": "our DFT code", "known_error": "In our tests on 61 crystals, our DFT code and VASP agreed within 0.05 eV on a centre and 1 point on a share nine times in ten, but another choice of orbitals often changes a share by 10 to 60% of itself, and typically moves a centre by 0.1 eV, or by 0.3 for an early metal's d and 0.7 for a metal's p."}, "notes": ["Our DFT code projects the states on free atoms' orbitals, made orthogonal by Löwdin's method, and our own script averages over energy, so counts and shares are approximate.", "A shell's centre is the mean energy of the middle 80% of its filled states, over all its element's atoms, and its marks are the means around their 10% and 90% points. Its count includes its share of the bonds, so a formally empty shell has one too.", "Energies are from the valence-band top, and states are counted down to −12 eV. A shell may have gaps between its marks, so its centre is a mean and needn't be a level. Weight in a distant band can pull a mark far out, and the centre too.", "The shares of the highest filled and the lowest empty state are means over any states that are degenerate with them. Those within 0.3 eV can differ, since a flatter band nearby can outweigh that state.", "The rest of the states lies in shells that aren't named, such as most elements' outer s, or in no orbital, as between the atoms. Most metals' empty p shells aren't projected on, so their neighbours' counts and shares take in part of that weight.", "The d shell of Eu is wide enough to take in part of the neighbours' states, so its weight in the filled states can be too high.", "These states are calculated without spin–orbit coupling, which would split Eu 4f.", "The remaining notes are on the crystal's structure and ground state.", "r²SCAN puts Eu's filled 4f levels too high, which narrows the gap of a compound of divalent Eu or closes it, and its volume can be 5% too small. It also binds trivalent Eu too weakly, by about 0.6 eV for each Eu atom beyond its usual error, in our test against measurement.", "Beside the open 4f shell of trivalent Ce, Eu or Yb, the gap in r²SCAN+rVV10 usually opens at the 4f levels, and was 4 to 8 times too narrow in our tests on five oxides.", "r²SCAN+rVV10 can choose the wrong magnetic order, or give one to a crystal that really has none."], "caution": "Some of these results are doubtful; see the notes after them.", "structure": {"cell": {"a": 5.974, "b": 8.687, "c": 8.996, "alpha": 110.21, "beta": 111.67, "gamma": 90.86}, "sites": [["Eu", "2i", 0.2034, 0.1428, 0.3124], ["H", "2i", 0.0185, 0.163, 0.6027], ["H", "2i", 0.1602, 0.7692, 0.5316], ["H", "2i", 0.2936, 0.8627, 0.9712], ["H", "2i", 0.2504, 0.5075, 0.1679], ["H", "2i", 0.3084, 0.7673, 0.7895], ["C", "2i", 0.1897, 0.2041, 0.9337], ["C", "2i", 0.3572, 0.3547, 0.9693], ["C", "2i", 0.363, 0.5045, 0.0962], ["C", "2i", 0.3838, 0.5324, 0.5081], ["C", "2i", 0.4965, 0.3495, 0.8724], ["C", "2i", 0.4817, 0.8105, 0.2545], ["O", "2i", 0.0158, 0.8229, 0.5069], ["O", "2i", 0.0494, 0.1223, 0.778], ["O", "2i", 0.1903, 0.1675, 0.0566], ["O", "2i", 0.2029, 0.819, 0.8456], ["O", "2i", 0.187, 0.4362, 0.4211], ["O", "2i", 0.4199, 0.9261, 0.1995], ["O", "2i", 0.417, 0.6822, 0.6099], ["O", "2i", 0.4883, 0.1826, 0.5981]], "relaxed_in": "r²SCAN+rVV10", "starting_structure": "a measured one from the Crystallography Open Database"}, "values": {"filled_shells": {"Eu 5d": {"electrons_per_atom": 1.1, "centre_eV": -4.2, "lower_mark_eV": -7.6, "upper_mark_eV": -1.3}, "Eu 4f": {"electrons_per_atom": 6.2, "centre_eV": -1.15, "lower_mark_eV": -1.9, "upper_mark_eV": -0.6}, "H 1s": {"electrons_per_atom": 0.4, "centre_eV": -6.54, "lower_mark_eV": -8.7, "upper_mark_eV": -3.6}, "C 2p": {"electrons_per_atom": 2.3, "centre_eV": -5.3, "lower_mark_eV": -10.2, "upper_mark_eV": -1.0}, "O 2p": {"electrons_per_atom": 4.7, "centre_eV": -3.34, "lower_mark_eV": -7.3, "upper_mark_eV": -0.8}}, "shares_within_0.3_eV_of_the_valence_band_top_percent": {"O 2p": 63, "C 2p": 26, "Eu 4f": 6, "Eu 5d": 1, "the rest": 4}, "shares_within_0.3_eV_of_the_conduction_band_bottom_percent": {"Eu 4f": 87, "O 2p": 10, "C 2p": 1, "Eu 5d": 1, "the rest": 1}, "shares_of_the_highest_filled_state_percent": {"O 2p": 75, "C 2p": 11, "Eu 4f": 6, "Eu 5d": 1, "the rest": 6}, "shares_of_the_lowest_empty_state_percent": {"Eu 4f": 93, "O 2p": 5, "C 2p": 1, "the rest": 1}, "other_spins_edge_below_the_valence_band_top_eV": 0.07, "other_spins_edge_above_the_conduction_band_bottom_eV": 3.17, "top_and_bottom_have_opposite_spins": false}, "ground_state": {"method": "r²SCAN+rVV10", "program": "our DFT code", "energy_above_hull_meV_per_atom": 90, "magnetic_order": "ferromagnetic", "kind_of_order_is_decided_in_this_method": false}, "notes_on_the_results": {"notes": ["What a shell has below the lowest energy that is counted, as in the 2s bands of N, O and F, is left out, so its count can be short. That limit may run through a band here, so the marks and centres of C 2p may depend on it.", "The remaining notes are on the crystal's structure and ground state.", "Its Eu has a moment of about 6 μB, which marks it as trivalent, or nearly so. The real trivalent ion has no moment in its ground state, since its orbital moment, which is left out here, cancels its spin. r²SCAN+rVV10 also puts its one empty majority-spin 4f level at or just above the Fermi level, which closes any real gap or makes it far too narrow.", "The magnetic order is undecided, since the lowest states are too close to rank with confidence.", "The gap depends on the order: in r²SCAN+rVV10 and on the same k-points, another state, with opposed spins and no net moment, has a gap that is 0.06 eV wider."]}, "run_times": {"this_property": ["Our DFT code, r²SCAN+rVV10 single point with density of states (40 atoms, 80 k-points, 490-point k-mesh for the density of states, spin-polarised): 4.7 min on 16 vCPUs (AMD EPYC)."]}}